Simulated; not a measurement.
{"formula": "Rb2GeVF6", "space_group": "Fm-3m", "property": "magnetocrystalline anisotropy and orbital moments", "method": {"name": "r²SCAN with spin–orbit coupling, by second variation with a local stand-in for r²SCAN's exchange–correlation kernel in the spins' response", "program": "dft", "known_error": "We haven't tested its orbital moments against measurements."}, "notes": ["These values belong to the calculated collinear order, which may well not be the real one, and another order would have others.", "The crystal and its order are cubic, so to second order in the coupling no direction is favoured. The fourth-order constant that is left isn't calculated.", "Orbital moments are means over a site's atoms, within atomic spheres, in second variation, and positive where parallel to the atom's spin.", "The finest k-mesh has 64 points, with 96 empty bands and a smearing of 0.05 eV.", "The remaining notes are on the crystal's structure and ground state.", "In our tests on five chlorides and bromides, the gap in r²SCAN with a U was up to 1.5 eV too narrow. We have tested no fluoride, whose gap may be several eV too narrow.", "r²SCAN+U can choose the wrong magnetic order, or give one to a crystal that really has none."], "caution": "The crystal's structure or ground state is in some doubt; see the notes after the results.", "values": {"anisotropy_constant_MJ_per_m3": null, "spin_magnetisation_T": 0.22, "orbital_moments_μB": {"spins along a": {"V": -0.028}}}, "structure": {"cell": {"a": 8.611}, "sites": [["Rb", "8c", 0.25, 0.25, 0.25], ["Ge", "4a", 0, 0, 0], ["V", "4b", 0.5, 0.5, 0.5], ["F", "24e", 0.2577, 0, 0]], "relaxed_in": "r²SCAN+U (U = 1 eV on V)", "starting_structure": "a calculated one from the Alexandria database"}, "ground_state": {"method": "r²SCAN+U", "program": "dft", "energy_above_hull_meV_per_atom": 171, "magnetic_order": "ferromagnetic", "kind_of_order_is_decided_in_this_method": false}, "notes_on_the_results": {"notes": ["Spin–orbit coupling is added to the collinear state by second variation. In r²SCAN the spin moments within atomic spheres are V 2.26 μB. This calculation leaves out the U, so its moments and gap differ from the ground state's. Without spin–orbit coupling, and on a rough k-mesh, the gap is about 2.0 eV.", "The remaining notes are on the crystal's structure and ground state.", "The magnetic order is undecided, since the lowest states are too close to rank with confidence.", "The gap depends on the order: in r²SCAN+U and on the same k-points, another state, with opposed spins and no net moment, has a gap that is 0.13 eV wider."]}, "run_times": {"this_property": ["r²SCAN single point with force-theorem magnetic anisotropy (10 atoms, 4×4×4 k-mesh, spin-polarised): 25 s on 4 vCPUs (Intel Xeon)."]}}